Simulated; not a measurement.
{"material": "amorphous SiO₂/largely crystalline HfO₂ with an oxide layer of 75% Nb and 25% Ge", "family": "dipole layers between amorphous silica and largely crystalline hafnia", "design": {"dopant": "Ge", "codopant": "Nb", "share": 75}, "added_cations_1e14_per_cm2": {"Ge": 1.81, "Nb": 5.44}, "method": "Learned potentials made this structure. NEP89 quenched the two films, and PET-MAD relaxed them, and then, with every mass set to 25 u, melted the middle of the stack at 5000 K, held it at 3200 K for 4.5 ps, cooled it to 1400 K in 9 ps and then to 100 K, and relaxed it. r²SCAN at 500 eV (PAW, Γ point, dipole correction) then relaxed it for up to 12 steps, towards 0.12 eV/Å. Atoms tagged 0 stayed where the potentials put them, and those tagged 2 moved as one body. The undoped stacks' and crystalline oxides' values were calculated beforehand in the DFT code, with the same PAW files. A threshold shift is the vacuum step of a blank, which is the same stack with a layer of HfO₂, less this stack's.", "check_against_measurements": "This method missed its check: for six elements, differences between mean shifts were 0.32 V off, where 0.25 was allowed and predicting no change gives 0.44. That supports a large change's direction, and not its size. The other quantities are unchecked. No measured shift was compared for Ge. No measured shift was compared for Nb.", "limits": "There is no silicon channel, gate metal or fixed charge, and the layer was put at the interface by hand. The potentials have no explicit long-range electrostatics. PET-MAD's energies favour large dipoles more than r²SCAN's do, so it probably exaggerates differences between layers. The slab's free faces can set its gap. The melt's height is fixed by an assumed volume for each oxide, which the added thickness mostly repeats.", "note": "This is one small glass. Its step scatters from glass to glass by 0.6 to 1.2 V, depending on the layer, so only the mean of many is a prediction. A state's shares are as the DFT code divides it among the atoms, and another division would give other shares.", "zero_of_the_shifts": "The blank only adds HfO₂ to HfO₂, which should shift nothing, yet its vacuum step lies 0.26 ± 0.05 V from that of the stack with no layer, for an unknown cause. So the zero of these shifts is unsure by about that much, and those from the blank were mostly more negative than the measured ones. This layer's mean shift is negative from the blank and positive from the stack with no layer, so the calculation doesn't show which way it moves a threshold.", "threshold_shift_of_all_cells_V": {"mean": -0.16, "standard_error": 0.061, "cells": 126, "mean_from_the_stack_with_no_layer": 0.1}, "r2SCAN": {"vacuum_step_hafnia_less_silica_eV": -1.525, "slab_gap_eV": 3.469, "highest_filled_state_shares": {"O": 0.95, "Si": 0.0, "Hf": 0.03, "Ge": 0.0, "Nb": 0.02}, "lowest_empty_state_shares": {"O": 0.34, "Si": 0.0, "Hf": 0.03, "Ge": 0.02, "Nb": 0.61}, "threshold_shift_V": -0.474, "largest_force_left_eV_per_angstrom": 0.107, "dopants": {"Ge": {"effective_coordination_number": 4.91, "oxygen_bond_angstrom": 1.836, "share_of_its_oxygens_on_Si": 0.0, "share_of_its_oxygens_on_Hf": 0.5}, "Nb": {"effective_coordination_number": 4.66, "oxygen_bond_angstrom": 1.929, "share_of_its_oxygens_on_Si": 0.12, "share_of_its_oxygens_on_Hf": 0.6}}, "Si_O_Si_bridges": 46, "oxygens_on_one_Si": 4, "O_O_bonds": 0}, "HSE06_on_that_structure": {"vacuum_step_hafnia_less_silica_eV": -1.613, "slab_gap_eV": 4.534}, "structure_from_the_learned_potentials": {"cell_angstrom": [10.5, 10.5, 30.0], "elements": "O O O O Si O O Si O O O Si O O Si O O Si O O O O O O O O O O Si O Si O Si O O Si O Si O O O O Si O Si O O Si O O Si Si Si O O Si O O O O O Si Si O Si Si O Si Si Si O O O O O O O O O O O Hf Hf O Hf Hf O O O O O O O O O O O O O Hf O Hf O Hf O O O Hf O O O O Hf O O O O O Hf O Hf O Hf Hf Hf Hf Hf Hf Hf Hf O O O Hf Hf O O Hf O O O Hf O Hf O Ge Nb O O O O O Nb Ge O Nb O O O Nb O O Nb O O Nb O O O O O", "tags": "101111010100111100110011010010011000100010010101010101110000000101001001112111112221212111222121222222121211122211112212112111112122122222221112111111111111111111111111111", "positions_angstrom": [[1.306, 1.978, 10.054], [8.316, 8.392, 5.636], [4.462, 4.826, 12.466], [2.002, 0.463, 12.029], [2.491, 1.784, 11.169], [8.583, 4.888, 12.421], [6.318, 6.711, 5.457], [3.19, 4.1, 13.163], [1.421, 1.264, 5.711], [6.272, 0.726, 10.615], [6.534, 1.057, 6.136], [5.37, 5.598, 6.149], [4.306, 9.514, 10.426], [4.354, 5.191, 9.837], [8.733, 8.996, 11.676], [10.336, 3.063, 12.644], [9.181, 1.003, 5.777], [1.27, 0.757, 9.008], [7.949, 10.196, 12.399], [7.865, 2.327, 11.946], [0.269, 9.429, 5.912], [5.67, 9.144, 5.944], [8.289, 7.558, 12.298], [3.224, 7.452, 9.242], [2.613, 5.385, 7.752], [6.601, 5.77, 11.106], [7.86, 4.992, 8.313], [8.038, 2.604, 7.494], [5.001, 5.703, 11.247], [3.978, 0.631, 5.912], [2.709, 4.539, 6.368], [9.078, 6.228, 10.203], [3.55, 8.139, 10.681], [3.137, 3.019, 6.665], [5.168, 0.045, 8.209], [8.206, 8.943, 8.536], [1.169, 9.866, 9.799], [0.126, 0.5, 6.294], [1.202, 4.577, 5.775], [2.591, 0.856, 8.081], [3.752, 3.245, 14.387], [9.595, 8.329, 7.957], [6.825, 8.054, 6.218], [4.541, 7.219, 11.534], [2.78, 1.459, 6.58], [3.869, 1.519, 10.324], [8.992, 4.563, 5.973], [8.111, 6.149, 11.519], [10.44, 6.802, 5.983], [6.028, 0.971, 13.377], [10.389, 5.257, 6.456], [1.271, 9.636, 11.41], [3.793, 6.082, 8.592], [10.3, 9.281, 11.951], [9.337, 3.676, 10.18], [7.005, 0.963, 12.044], [3.939, 5.173, 5.48], [8.042, 10.459, 7.97], [7.034, 8.044, 7.847], [0.086, 0.824, 7.907], [4.993, 6.322, 7.549], [9.786, 8.22, 6.342], [7.77, 4.099, 6.963], [8.263, 8.984, 10.127], [9.235, 4.966, 9.182], [4.9, 0.363, 9.81], [6.305, 4.276, 6.305], [5.329, 0.082, 6.586], [9.034, 3.439, 11.774], [7.97, 1.132, 6.858], [10.423, 5.112, 8.09], [2.226, 8.351, 11.593], [8.994, 3.592, 15.009], [10.128, 5.318, 18.901], [5.775, 7.084, 24.489], [2.791, 6.631, 17.154], [4.618, 3.608, 20.89], [7.183, 8.0, 19.288], [2.926, 8.758, 19.405], [0.934, 7.938, 15.811], [8.538, 1.832, 22.727], [1.818, 8.829, 24.115], [4.404, 0.08, 23.016], [2.398, 9.978, 17.104], [9.651, 3.582, 23.016], [5.987, 5.209, 20.496], [5.816, 5.327, 22.533], [4.872, 5.247, 18.867], [10.079, 10.468, 20.911], [9.85, 7.337, 20.826], [8.217, 7.078, 24.541], [2.965, 0.08, 24.54], [3.288, 5.331, 22.728], [6.379, 5.438, 15.452], [0.524, 7.082, 24.487], [9.898, 3.566, 20.895], [5.775, 3.58, 24.491], [0.567, 8.828, 22.53], [2.965, 3.58, 24.543], [1.817, 5.33, 24.115], [8.216, 0.079, 24.54], [7.07, 8.829, 24.117], [1.92, 3.226, 20.431], [1.818, 1.828, 24.116], [2.617, 2.017, 17.996], [0.566, 5.331, 22.529], [5.333, 9.537, 18.482], [1.024, 8.861, 20.43], [4.879, 7.093, 20.775], [3.288, 1.831, 22.727], [8.54, 8.829, 22.726], [8.537, 5.331, 22.725], [8.351, 5.39, 15.907], [8.117, 7.212, 17.035], [7.547, 1.386, 16.001], [1.908, 6.925, 20.62], [8.216, 3.582, 24.543], [5.816, 1.822, 22.533], [3.4, 6.84, 19.136], [0.565, 1.821, 22.531], [2.833, 2.558, 16.023], [4.88, 1.794, 19.018], [7.068, 1.828, 24.117], [5.883, 9.045, 20.429], [9.014, 7.041, 19.026], [0.93, 5.091, 20.42], [0.53, 1.699, 20.378], [8.602, 3.687, 19.246], [4.402, 3.581, 23.02], [3.484, 0.128, 18.665], [2.965, 7.08, 24.541], [5.816, 8.828, 22.533], [2.362, 5.12, 19.02], [9.654, 0.081, 23.014], [7.068, 5.33, 24.118], [3.288, 8.83, 22.726], [0.525, 3.582, 24.485], [4.403, 7.082, 23.016], [5.775, 0.081, 24.489], [0.524, 0.08, 24.487], [8.151, 4.274, 17.414], [3.546, 3.487, 19.086], [4.599, 0.12, 20.86], [9.654, 7.081, 23.014], [5.32, 7.244, 17.321], [6.654, 8.472, 17.504], [4.773, 5.68, 16.353], [1.612, 4.348, 16.15], [1.841, 4.967, 13.642], [7.786, 5.574, 19.785], [1.904, 0.308, 19.998], [1.108, 2.19, 15.01], [1.769, 6.172, 15.587], [0.846, 9.223, 16.996], [10.208, 0.048, 16.712], [6.173, 1.68, 20.399], [0.181, 8.475, 18.538], [2.614, 3.098, 12.027], [10.307, 5.709, 15.122], [0.217, 3.718, 14.432], [4.476, 1.13, 16.006], [7.938, 9.846, 17.846], [6.024, 0.566, 15.255], [7.131, 0.122, 20.677], [7.498, 1.898, 18.79], [8.683, 0.928, 17.49], [4.102, 3.967, 16.958], [6.302, 9.336, 15.841], [3.67, 6.164, 14.926], [9.957, 2.057, 18.659], [7.096, 3.392, 20.676]]}, "structure_after_r2SCAN": {"cell_angstrom": [10.5, 10.5, 30.0], "elements": "O O O O Si O O Si O O O Si O O Si O O Si O O O O O O O O O O Si O Si O Si O O Si O Si O O O O Si O Si O O Si O O Si Si Si O O Si O O O O O Si Si O Si Si O Si Si Si O O O O O O O O O O O Hf Hf O Hf Hf O O O O O O O O O O O O O Hf O Hf O Hf O O O Hf O O O O Hf O O O O O Hf O Hf O Hf Hf Hf Hf Hf Hf Hf Hf O O O Hf Hf O O Hf O O O Hf O Hf O Ge Nb O O O O O Nb Ge O Nb O O O Nb O O Nb O O Nb O O O O O", "tags": "101111010100111100110011010010011000100010010101010101110000000101001001112111112221212111222121222222121211122211112212112111112122122222221112111111111111111111111111111", "positions_angstrom": [[1.33, 1.957, 10.074], [8.316, 8.392, 5.636], [4.7, 4.622, 12.378], [1.993, 0.412, 12.04], [2.52, 1.705, 11.173], [8.623, 4.867, 12.426], [6.318, 6.711, 5.457], [3.438, 3.948, 13.127], [1.421, 1.264, 5.711], [6.348, 0.749, 10.589], [6.534, 1.057, 6.136], [5.37, 5.598, 6.149], [4.521, 9.4, 10.472], [4.38, 5.152, 9.798], [8.772, 8.95, 11.661], [10.466, 3.077, 12.542], [9.181, 1.003, 5.777], [1.27, 0.757, 9.008], [8.057, 10.195, 12.368], [7.946, 2.312, 11.972], [0.269, 9.429, 5.912], [5.67, 9.144, 5.944], [8.304, 7.531, 12.308], [3.265, 7.45, 9.262], [2.613, 5.385, 7.752], [6.672, 5.775, 11.02], [7.86, 4.992, 8.313], [8.038, 2.604, 7.494], [5.083, 5.615, 11.192], [3.978, 0.631, 5.912], [2.709, 4.539, 6.368], [9.139, 6.221, 10.213], [3.641, 8.088, 10.71], [3.137, 3.019, 6.665], [5.168, 0.045, 8.209], [8.206, 8.943, 8.536], [1.194, 9.853, 9.785], [0.126, 0.5, 6.294], [1.202, 4.577, 5.775], [2.591, 0.856, 8.081], [4.0, 3.033, 14.305], [9.595, 8.329, 7.957], [6.825, 8.054, 6.218], [4.523, 7.075, 11.582], [2.78, 1.459, 6.58], [3.877, 1.378, 10.331], [8.992, 4.563, 5.973], [8.158, 6.129, 11.513], [10.44, 6.802, 5.983], [6.097, 0.888, 13.332], [10.389, 5.257, 6.456], [1.305, 9.585, 11.386], [3.793, 6.082, 8.592], [10.35, 9.163, 11.912], [9.334, 3.667, 10.163], [7.086, 0.946, 12.021], [3.939, 5.173, 5.48], [8.042, 10.459, 7.97], [7.034, 8.044, 7.847], [0.086, 0.824, 7.907], [4.993, 6.322, 7.549], [9.786, 8.22, 6.342], [7.77, 4.099, 6.963], [8.266, 8.952, 10.126], [9.235, 4.966, 9.182], [4.975, 0.297, 9.824], [6.305, 4.276, 6.305], [5.329, 0.082, 6.586], [9.1, 3.43, 11.764], [7.97, 1.132, 6.858], [10.423, 5.112, 8.09], [2.309, 8.348, 11.584], [9.267, 3.375, 14.951], [10.519, 5.15, 18.708], [6.203, 6.899, 24.313], [3.123, 6.438, 17.019], [5.03, 3.432, 20.72], [7.568, 7.817, 19.135], [3.32, 8.585, 19.192], [1.249, 7.739, 15.645], [8.965, 1.648, 22.551], [2.245, 8.645, 23.94], [4.832, -0.104, 22.84], [2.712, 9.821, 16.911], [10.079, 3.398, 22.84], [6.383, 5.025, 20.315], [6.243, 5.142, 22.357], [5.279, 5.053, 18.66], [10.495, 10.3, 20.733], [10.265, 7.124, 20.65], [8.644, 6.894, 24.366], [3.393, -0.104, 24.364], [3.716, 5.146, 22.552], [6.665, 5.211, 15.33], [0.952, 6.898, 24.312], [10.303, 3.39, 20.717], [6.203, 3.395, 24.315], [0.995, 8.644, 22.355], [3.393, 3.395, 24.368], [2.244, 5.145, 23.94], [8.644, -0.105, 24.364], [7.497, 8.644, 23.941], [2.308, 3.073, 20.305], [2.245, 1.643, 23.94], [2.898, 1.838, 17.918], [0.993, 5.146, 22.353], [5.724, 9.366, 18.319], [1.432, 8.696, 20.252], [5.283, 6.903, 20.6], [3.716, 1.647, 22.551], [8.967, 8.645, 22.551], [8.964, 5.147, 22.55], [8.628, 5.212, 15.774], [8.441, 7.029, 16.875], [7.801, 1.175, 15.86], [2.319, 6.777, 20.464], [8.644, 3.397, 24.367], [6.243, 1.638, 22.358], [3.805, 6.673, 18.979], [0.993, 1.637, 22.356], [3.087, 2.346, 15.937], [5.244, 1.613, 18.852], [7.496, 1.644, 23.942], [6.28, 8.866, 20.264], [9.392, 6.856, 18.867], [1.308, 4.951, 20.249], [0.954, 1.524, 20.18], [8.995, 3.494, 19.089], [4.83, 3.397, 22.844], [3.862, -0.054, 18.448], [3.393, 6.895, 24.365], [6.244, 8.643, 22.357], [2.772, 4.956, 18.902], [10.082, -0.104, 22.838], [7.496, 5.145, 23.942], [3.716, 8.646, 22.55], [0.953, 3.398, 24.309], [4.831, 6.898, 22.841], [6.203, -0.103, 24.313], [0.952, -0.104, 24.312], [8.445, 4.136, 17.31], [3.913, 3.295, 18.953], [5.013, -0.058, 20.691], [10.081, 6.896, 22.838], [5.645, 7.062, 17.204], [6.996, 8.282, 17.34], [5.096, 5.456, 16.276], [1.867, 4.157, 16.079], [2.123, 4.861, 13.602], [8.194, 5.399, 19.667], [2.325, 0.118, 19.848], [1.374, 2.019, 14.885], [2.077, 5.96, 15.48], [1.176, 9.035, 16.815], [10.537, -0.143, 16.523], [6.561, 1.49, 20.22], [0.551, 8.304, 18.372], [2.726, 3.005, 12.025], [10.575, 5.509, 15.012], [0.471, 3.558, 14.351], [4.745, 0.907, 16.04], [8.284, 9.657, 17.658], [6.257, 0.374, 15.172], [7.53, -0.06, 20.51], [7.875, 1.698, 18.636], [9.021, 0.738, 17.305], [4.384, 3.739, 16.844], [6.601, 9.135, 15.68], [3.993, 5.898, 14.833], [10.324, 1.868, 18.476], [7.488, 3.209, 20.502]]}, "run_times": ["melt and quench of 2 cells with the learned potential PET-MAD, 64 runs (171 atoms): 3,231 to 6,951 s each on 4 vCPUs (AMD EPYC).", "r²SCAN relaxation, 127 runs (171 atoms): 97 to 907 s each on 16 vCPUs (AMD EPYC, Intel Xeon).", "HSE06 single point, 4 runs (171 atoms): 388 to 1,281 s each on 16 vCPUs (AMD EPYC, Intel Xeon)."]}